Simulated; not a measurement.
{"formula": "La8IrPt2", "space_group": "C2/m", "property": "Mössbauer parameters", "of": {"nucleus": "193Ir"}, "method": {"name": "r²SCAN", "program": "dft", "known_error": "These runs use the DFT code's usual PAW data, as the ground state did."}, "notes": ["The hyperfine field rests on the calculated magnetic order, leaves out its orbital and dipolar parts, which can be as large, and isn't given as a value. It has hardly been tested at this nucleus, and may be several times off.", "Spin–orbit coupling is left out, which can move the gradients at and beside Ir and Pt. In our tests it moved some heavy elements' by next to nothing, and Bi's in Bi₂Se₃ by over half.", "The gradients are those of the magnetic state, whose order, uneven filling of the orbitals or slight distortion can give a site a gradient or an asymmetry that the structure's symmetry forbids."], "caution": "The crystal's structure or ground state is in some doubt; see the notes after the results.", "structure": {"cell": {"a": 19.255, "b": 4.06, "c": 9.309, "beta": 93.82}, "sites": [["La", "4i", 0.0953, 0, 0.5348], ["La", "4i", 0.1534, 0, 0.9721], ["La", "4i", 0.2746, 0, 0.6657], ["La", "4i", 0.4921, 0, 0.7918], ["Ir", "2a", 0, 0, 0], ["Pt", "4i", 0.3344, 0, 0.264]], "relaxed_in": "r²SCAN", "starting_structure": "a calculated one from the Alexandria database"}, "values": {"sites": {"Ir": {"isomer_shift_mm_per_s": 3.81, "quadrupole_splitting_mm_per_s": -2.7, "Vzz_1e21_V_per_m2": -16.8, "asymmetry": 0.52, "Vzz_axis": "towards a neighbouring La", "contact_hyperfine_field_T": null}}}, "ground_state": {"method": "r²SCAN", "program": "dft", "energy_above_hull_meV_per_atom": 42, "magnetic_order": "ferromagnetic", "kind_of_order_is_decided_in_this_method": false}, "notes_on_the_results": {"notes": ["The parameters are for atoms at rest. Velocities are for the γ ray of 73 keV. The splitting has the sign of eQVzz, for the ground level's tabulated quadrupole moment Q of +751 mb (Stone, IAEA, INDC(NDS)-0833, 2021).", "At Ir the calculation gives a contact hyperfine field of +15.3 T, counted as positive along the crystal's net spin moment.", "The isomer shift is against Ir metal, from the density at the nucleus by a straight line that is fitted to the measured shifts of 7 sites. So few sites make the known error itself unsure, and five of them are complex ions, which we calculated in salts of our own choice.", "The remaining notes are on the crystal's structure and ground state.", "The magnetic order is undecided, since a rougher run with opposed spins, which are slight within the atomic spheres, ended near or below parallel spins and wasn't followed up. DFT often gives a metal weak moments that the real one lacks, so this one's may not be real."]}, "run_times": {"this_property": ["r²SCAN single point with electric field gradients (11 atoms, 576 k-points, spin-polarised): 5.6 min on 16 vCPUs (Intel Xeon).", "r²SCAN single point with electric field gradients on a coarser k-mesh as a check (11 atoms, 240 k-points, spin-polarised): 1.7 min on 16 vCPUs (Intel Xeon).", "Together these used 2.0 vCPU-hours."]}}